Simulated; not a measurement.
{"formula": "C3H10NI", "space_group": "P2_1/m", "property": "electric field gradients and quadrupole couplings", "method": {"name": "r²SCAN+rVV10", "program": "dft", "known_error": "In our tests on 74 crystals, 83 quadrupole couplings of various elements lay typically 10% from the measured ones, and within 25% four times in five, though small ones can be far off."}, "notes": ["The gradients are for atoms at rest. Vzz is the tensor's principal value of largest size. A coupling is the size of eQVzz/h, for the isotope's tabulated quadrupole moment Q (Stone, IAEA, INDC(NDS)-0833, 2021). A site's number counts its element's sites in the structure's order.", "Spin–orbit coupling is left out, which can move the gradients at and beside I. In our tests it moved some heavy elements' by next to nothing, and Bi's in Bi₂Se₃ by over half.", "Our tests had no ²H, and no ¹⁴N in a molecule. Where water or a CH₃, NH₃ or NH₄ group turns, a measured coupling is an average, and can be far smaller.", "The remaining notes are on the crystal's structure and ground state.", "In a crystal of molecules, the gap in r²SCAN+rVV10 was typically 35 to 45% narrower than by G₀W₀ in our tests.", "With spin–orbit coupling a gap in r²SCAN+rVV10 is usually too narrow, so it needn't be nearer the real one than the gap without."], "structure": {"cell": {"a": 5.461, "b": 8.118, "c": 6.973, "beta": 103.44}, "sites": [["C", "2e", 0.217, 0.25, 0.1285], ["C", "4f", 0.0967, 0.5988, 0.7387], ["H", "2e", 0.0921, 0.25, -0.0181], ["H", "2e", 0.1859, 0.25, 0.4149], ["H", "4f", 0.027, -0.0082, 0.2819], ["H", "4f", 0.205, 0.6035, 0.6259], ["H", "4f", 0.223, 0.5968, 0.8849], ["H", "4f", 0.3336, 0.1396, 0.1503], ["N", "2e", 0.0604, 0.25, 0.2767], ["I", "2e", 0.5389, 0.25, 0.7025]], "relaxed_in": "r²SCAN+rVV10", "starting_structure": "a measured one from the Crystallography Open Database"}, "values": {"sites": {"C1": {"Vzz_1e21_V_per_m2": 3.91, "asymmetry": 0.01}, "C2": {"Vzz_1e21_V_per_m2": 4.01, "asymmetry": 0.04}, "H1": {"Vzz_1e21_V_per_m2": 2.69, "asymmetry": 0.06, "isotope": "2H", "quadrupole_coupling_size_MHz": 0.186, "highest_NQR_line_MHz": 0.143}, "H2": {"Vzz_1e21_V_per_m2": 2.42, "asymmetry": 0.0, "isotope": "2H", "quadrupole_coupling_size_MHz": 0.167, "highest_NQR_line_MHz": 0.126}, "H3": {"Vzz_1e21_V_per_m2": 2.65, "asymmetry": 0.07, "isotope": "2H", "quadrupole_coupling_size_MHz": 0.183, "highest_NQR_line_MHz": 0.141}, "H4": {"Vzz_1e21_V_per_m2": 2.67, "asymmetry": 0.07, "isotope": "2H", "quadrupole_coupling_size_MHz": 0.184, "highest_NQR_line_MHz": 0.141}, "H5": {"Vzz_1e21_V_per_m2": 2.67, "asymmetry": 0.07, "isotope": "2H", "quadrupole_coupling_size_MHz": 0.185, "highest_NQR_line_MHz": 0.142}, "H6": {"Vzz_1e21_V_per_m2": 2.71, "asymmetry": 0.07, "isotope": "2H", "quadrupole_coupling_size_MHz": 0.187, "highest_NQR_line_MHz": 0.144}, "N": {"Vzz_1e21_V_per_m2": -2.19, "asymmetry": 0.04, "isotope": "14N", "quadrupole_coupling_size_MHz": 1.08, "highest_NQR_line_MHz": 0.823}, "I": {"Vzz_1e21_V_per_m2": 8.46, "asymmetry": 0.12, "Vzz_axis": "towards a neighbouring H", "isotope": "127I", "quadrupole_coupling_size_MHz": 141, "highest_NQR_line_MHz": 42.1}}}, "ground_state": {"method": "r²SCAN+rVV10", "program": "dft", "energy_above_hull_meV_per_atom": 84, "magnetic_order": "none"}, "notes_on_the_results": {"notes": ["By Löwdin's projections, I's p orbital along the axis of Vzz holds 1.85 electrons, and the two across it 1.93 each on average. These counts move charge from anions to cations, so they compare only between sites with like neighbours, and to about 0.03 electron. In our tests an imbalance of under 0.2 electron followed the gradient poorly."]}, "run_times": {"this_property": ["r²SCAN+rVV10 single point with electric field gradients (30 atoms, 120 k-points): 8 s on 16 vCPUs (Intel Xeon).", "r²SCAN+rVV10 single point (30 atoms, 120 k-points): 11 s on 16 vCPUs (Intel Xeon).", "Together these used 5.1 vCPU-minutes."]}}